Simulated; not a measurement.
{"formula": "HfTi8", "space_group": "I4/mmm", "property": "magnetic ground state among collinear orders", "method": {"name": "r²SCAN", "program": "dft", "known_error": "On metals with no moment on V to Ni or in an f shell in our tests, it told rightly whether a magnet has a net moment or is an antiferromagnet in 4 of 7, gave moments to 7 of 18 that have no magnetic order, and made weak magnets' moments several times too large. Its competing phases and elements may have used any of our builds. Put on one zero, their energies agreed within 0.13 meV per atom in nine of ten, but about one magnetic run in fifty ended in another state."}, "notes": ["The values leave out spin–orbit coupling."], "values": {"magnetic_order": "none", "kind_of_order_is_decided_in_this_method": true, "net_moment_μB_per_formula_unit": 0.0}, "structure": {"cell": {"a": 8.832, "c": 4.134}, "sites": [["Hf", "2a", 0, 0, 0], ["Ti", "8h", 0.3289, 0.3289, 0], ["Ti", "8i", 0.3357, 0, 0]], "relaxed_in": "r²SCAN", "starting_structure": "a calculated one from the Alexandria database"}, "ground_state": {"method": "r²SCAN", "program": "dft", "energy_above_hull_meV_per_atom": 104}, "notes_on_the_results": {"notes": ["No lower state came from starting with parallel or opposed spins. The first, coarse run had moments, which died in the relaxation."]}}